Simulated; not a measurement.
{"formula": "BaCrO4", "space_group": "P2_1/c", "property": "relaxed structure and formation energy", "method": {"name": "r²SCAN", "program": "dft", "known_error": "On oxides and halides in our tests, it missed measured formation enthalpies by 0.07 eV per atom and volumes by 1% on average. Its competing phases and elements may have used any of our builds. Put on one zero, their energies agreed within 0.13 meV per atom in nine of ten, but about one magnetic run in fifty ended in another state."}, "notes": ["A learned potential took the relaxation's first steps, and DFT finished it. No distortion of lower symmetry was looked for, except any that an order of spins or orbitals brings, so the crystal may be unstable against one.", "The hull is built from a list of measured and predicted phases of these elements, in the same method. Most of those were relaxed by a learned potential and then loosely by DFT, which in a few left the potential's cell as it was.", "In our tests the cohesive energies of 22 transition metals missed by 0.4 eV per atom on average, and a compound carries its elements' errors in proportion.", "A label such as O1 counts that element's sites, in the structure's order.", "The formation energy is relative to bcc Ba, antiferromagnetic bcc Cr and O₂ molecules.", "In a chromate or an alkali metal's vanadate, the gap in r²SCAN can be too wide, as four were by 15 to 23% in our tests."], "structure": {"cell": {"a": 7.006, "b": 7.715, "c": 9.024, "beta": 127.08}, "sites": [["Ba", "4e", 0.1723, 0.1623, 0.2752], ["Cr", "4e", 0.3039, 0.6704, 0.1935], ["O", "4e", 0.1102, 0.669, 0.6216], ["O", "4e", 0.2112, 0.5128, 0.2573], ["O", "4e", 0.3131, 0.6122, 0.0233], ["O", "4e", 0.4251, 0.2298, 0.1353]], "relaxed_in": "r²SCAN", "before_relaxation": {"source": "a guess, made by putting other elements into another crystal's structure, and relaxing or resizing it with learned potentials", "space_group": "P2_1/c", "cell": {"a": 7.017, "b": 7.737, "c": 8.99, "beta": 126.71}, "sites": [["Ba", "4e", 0.1773, 0.1603, 0.2771], ["Cr", "4e", 0.2996, 0.6671, 0.1909], ["O", "4e", 0.1088, 0.6707, 0.6196], ["O", "4e", 0.2006, 0.5088, 0.2503], ["O", "4e", 0.3147, 0.6107, 0.0217], ["O", "4e", 0.4297, 0.2225, 0.1341]]}}, "values": {"formation_energy_eV_per_atom": -2.578, "energy_above_hull_meV_per_atom": 0, "cohesive_energy_eV_per_atom": 5.39, "band_gap_eV": 3.22, "gap_is_direct": false, "least_direct_gap_eV": 3.25, "density_g_per_cm3": 4.32, "volume_Å3_per_atom": 16.21, "magnetic_order": "none", "dimensions_of_bonding": 3, "is_polar": false, "nearest_neighbours_Å": {"Cr–O": 1.63, "Ba–O": 2.73}, "neighbours": {"Ba": "10 O at 2.73 to 3.29 Å", "Cr": "4 O (1 at 1.63, 2 at 1.64 and 1 at 1.65 Å) [CrO₄ tetrahedron]", "O1": "1 Cr at 1.65 Å and 3 Ba (1 at 2.81, 1 at 2.86 and 1 at 2.95 Å)", "O2": "1 Cr at 1.64 Å and 2 Ba at 2.73 and 2.77 Å", "O3": "1 Cr at 1.64 Å and 3 Ba (1 at 2.79, 1 at 2.92 and 1 at 3.29 Å)", "O4": "1 Cr at 1.63 Å and 2 Ba at 2.73 and 2.77 Å"}, "shortest_distances_of_other_pairs_Å": {"Ba–Cr": 3.51}, "lowest_mixture_of_other_formulas": [{"formula": "Ba3Cr2O8", "space_group": "C2", "share_of_atoms": 0.542, "formation_energy_eV_per_atom": -2.729, "structure_is_from": "the Materials Project"}, {"formula": "BaCr2O7", "space_group": "C2/c", "share_of_atoms": 0.417, "formation_energy_eV_per_atom": -2.224, "structure_is_from": "the Materials Project"}, {"formula": "O2", "space_group": "C2/m", "share_of_atoms": 0.042, "formation_energy_eV_per_atom": -0.028, "structure_is_from": "the Materials Project"}], "energy_above_that_mixture_meV_per_atom": -172}, "measured": ["Measured on BaCrO4 (Pnma): band gap 2.63 eV.", "Measured on BaCrO4 (Pnma): band gap 2.6 eV.", "Measured on BaCrO4 (Pnma): band gap 2.63 eV (powder, UV-visible diffuse reflectance).", "Measured on BaCrO4 (Pnma): density 4.5 g/cm³ (288 K, printed as specific gravity).", "Measured on BaCrO4 (orthorhombic, Pnma): density 4.498 g/cm³ (288 K).", "Measured on BaCrO4 (Pnma): density 4.498 g/cm³ (293 K).", "Measured on BaCrO4 (Pnma): formation enthalpy -342.2 kcal/mol (298 K).", "Measured on BaCrO4 (Pnma): formation enthalpy -1446 kJ/mol.", "Measured on BaCrO4 (Pnma): volume 15.38 Å³/atom (diffraction)."], "notes_on_the_results": {"notes": ["Through its 10 O, Ba shares faces with 2 Ba, edges with 4 Ba and 3 Cr, and corners with 2 Ba and 4 Cr. Through its 4 O, Cr shares edges with 3 Ba, and corners with 4 Ba.", "Another structure of this formula, one from the Materials Project in space group Pnma, lies 5 meV per atom below the crystal, which counts as a tie, and its volume is about 5% smaller.", "The relaxed crystal is itself among the listed phases, one built by analogy with a form of SrCrO₄.", "No moments survive from a start with parallel spins.", "The band gap is indirect, from the zone-boundary point k = (0.5, 0, 0) to a point near k = (0.05, 0, −0.36). The least direct gap lies at a point near k = (0.5, 0.1, 0). Here k is in the reciprocal axes of the conventional cell."]}, "run_times": {"relaxation_and_ground_state": ["The learned potential PET-OMat, first guess at the structure, which DFT may not use (24 atoms): 14 s on 4 vCPUs (AMD EPYC).", "r²SCAN single point (24 atoms, 24 k-points, spin-polarised): 26 s on 4 vCPUs (AMD EPYC).", "r²SCAN single point (24 atoms, 96 k-points): 10 s on 16 vCPUs (AMD EPYC).", "r²SCAN relaxation (24 atoms, 24 k-points, 5 steps): 12 s on 16 vCPUs (AMD EPYC).", "r²SCAN single point with band energies, 2 runs (24 atoms, 24 k-points): 5 s (bands at 24 k-points) and 15 s (bands at 73 k-points) on 16 vCPUs (AMD EPYC).", "r²SCAN single point with band energies (24 atoms, 24 k-points, bands at 9 k-points): 14 s on 4 vCPUs (AMD EPYC).", "Together these used 15 vCPU-minutes."]}}